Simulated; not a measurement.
{"material": "amorphous Fe₆₈B₂₁Co₁₁", "nominal_atomic_percent": {"B": 21.0, "Co": 11.0, "Fe": 68.0}, "how_its_cells_were_made": "The learned potential PET-OMat-S 1.0 cooled 4 melts of about 100 atoms (starting temperature 2600 to 2900 K) at 71 to 79 K/ps, with its pressure corrected to DFT's, to 45% of their starting temperature, and then to 300 K in a few ps. VASP, in r²SCAN at one k-point, with collinear spin from a ferromagnetic start, then relaxed each glass's atoms and volume at 0 K. So fast a quench leaves more disorder than a real glass has, and the composition may really crystallise or unmix.", "cell": "Number 2 of 3. One cell's values scatter about the glass's.", "atoms_in_the_cell": {"B": 21, "Co": 11, "Fe": 68}, "structure": {"method": "A learned potential's quench, relaxed in r²SCAN by VASP.", "cubic_cell_side_angstrom": 10.138, "positions_angstrom": {"B": [[3.81, 3.87, 2.24], [4.45, 9.15, 4.37], [7.33, 0.75, 3.51], [2.67, 7.5, 10.11], [1.72, 3.82, 6.09], [2.89, 1.17, 0.11], [0.24, 6.23, 7.66], [3.79, 8.34, 7.4], [1.62, 1.87, 3.05], [7.51, 3.6, 6.07], [7.23, 4.61, 3.06], [0.01, 2.2, 8.77], [8.05, 3.41, 2.05], [6.8, 9.25, 6.18], [6.76, 10.07, 9.53], [0.89, 4.77, 0.29], [0.25, 4.92, 6.29], [9.73, 9.38, 8.72], [5.47, 3.01, 8.5], [1.66, 7.01, 4.79], [5.54, 6.38, 0.52]], "Co": [[9.89, 6.83, 5.71], [10.03, 2.96, 3.28], [0.99, 1.53, 1.11], [8.06, 8.54, 9.78], [5.37, 5.29, 2.28], [1.93, 3.07, 9.67], [3.42, 2.27, 5.94], [8.72, 8.93, 5.47], [1.55, 2.28, 7.43], [6.08, 4.81, 7.4], [9.87, 9.56, 0.97]], "Fe": [[6.0, 1.09, 8.11], [2.62, 8.27, 3.31], [8.76, 0.95, 9.64], [3.57, 4.21, 7.98], [5.64, 4.62, 9.69], [2.08, 5.99, 6.59], [2.64, 3.27, 3.99], [5.6, 2.74, 6.33], [4.83, 9.93, 6.31], [7.18, 7.11, 6.1], [8.07, 2.83, 8.09], [2.45, 0.1, 6.78], [6.04, 2.04, 2.2], [7.83, 6.78, 3.69], [6.54, 9.06, 4.18], [6.94, 2.52, 0.07], [0.9, 9.13, 5.12], [8.93, 7.67, 7.8], [9.96, 0.6, 7.02], [3.2, 8.03, 5.55], [9.27, 0.88, 4.45], [1.2, 1.7, 5.14], [3.35, 5.22, 0.61], [5.35, 1.07, 4.29], [3.8, 4.77, 5.53], [7.89, 9.85, 7.74], [0.85, 0.0, 2.96], [7.43, 5.16, 1.01], [6.96, 6.53, 8.99], [4.82, 6.63, 6.6], [0.34, 4.18, 8.24], [0.17, 7.32, 3.38], [9.47, 3.33, 0.39], [4.2, 2.94, 0.28], [5.47, 8.51, 0.09], [2.99, 0.45, 4.24], [0.67, 7.97, 9.76], [8.93, 7.32, 1.38], [5.96, 8.46, 7.93], [3.7, 1.62, 8.31], [6.56, 7.59, 1.92], [1.72, 3.84, 1.91], [3.39, 9.29, 9.09], [8.65, 9.15, 3.06], [7.07, 10.0, 1.45], [9.53, 2.98, 6.05], [1.01, 5.01, 4.33], [7.53, 2.79, 4.09], [8.41, 5.24, 7.2], [5.03, 3.45, 3.86], [9.58, 5.09, 2.19], [4.23, 6.71, 8.89], [7.44, 1.2, 5.91], [8.76, 4.87, 4.73], [4.72, 9.55, 2.39], [1.42, 6.53, 1.46], [6.34, 5.06, 5.0], [5.05, 7.15, 4.0], [1.26, 0.43, 9.11], [3.47, 1.66, 2.16], [8.73, 1.45, 2.03], [3.07, 5.75, 3.33], [1.19, 8.28, 7.42], [4.96, 0.68, 0.28], [9.39, 5.85, 9.66], [3.99, 7.36, 1.54], [1.84, 5.93, 9.02], [2.37, 9.39, 1.11]]}}, "density": {"method": "The volume that VASP's r²SCAN gave after the learned potential's quench.", "known_error": "Against 31 measured amorphous metals it was 3% high on average, and its root-mean-square error in a change was 9%.", "g_per_cm3": 7.45}}